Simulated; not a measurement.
{"formula": "Cd5Te4Se", "space_group": "P3m1", "property": "Seebeck coefficient against doping and temperature", "of": {"carriers": "electrons"}, "method": {"name": "Boltzmann equation at a constant relaxation time, on r²SCAN's bands with spin–orbit coupling and without rVV10", "program": "The DFT code and BoltzTraP2 26.3.1", "known_error": "In our tests on 18 doped crystals with gaps under 1 eV in r²SCAN, it missed 76 measured coefficients by 24 μV/K in the median, and nine in ten by under 100. Our checks add no k-points between the lines that a note describes, so a value can occasionally be off by several times what they show, above all where many bands cross near an edge, as in a supercell."}, "notes": ["Each mass is that of one parabolic band with as many electrons and the same conductivity or Seebeck coefficient. Those are of the electrons alone, and count the undoped crystal's own among them.", "While one sign of carrier conducts, the coefficient depends on how the relaxation time changes with energy, and not on its length. The second set of values has scattering in proportion to the density of states, which in doped crystals missed measurements by more, nearly always falling short, and sometimes had the wrong sign.", "The highest power factor is sought among the dopings of 10¹⁷ to 10²¹ per cm³ that give the coefficient the carriers' own sign, and leave the Fermi level within 0.5 eV of the gap.", "Doping only moves the Fermi level in the static crystal's bands, which is crude at 10²¹ per cm³. Phonon drag and polarons are left out, and whether the crystal can be so doped or so heated isn't calculated.", "The remaining notes are on the crystal's structure and ground state.", "Without spin–orbit coupling, a narrow gap in r²SCAN+rVV10 of a compound of Sb, Te, Hg or Tl can be too wide as well as too narrow.", "With spin–orbit coupling a gap in r²SCAN+rVV10 is usually too narrow, so it needn't be nearer the real one than the gap without."], "caution": "Some of these results are doubtful; see the notes after them.", "structure": {"cell": {"a": 4.546, "c": 37.244}, "sites": [["Cd", "1a", 0, 0, 0], ["Cd", "1a", 0, 0, 0.1928], ["Cd", "1a", 0, 0, 0.3853], ["Cd", "1a", 0, 0, 0.5902], ["Cd", "1a", 0, 0, 0.795], ["Cd", "1b", "1/3", "2/3", 0.0901], ["Cd", "1b", "1/3", "2/3", 0.2829], ["Cd", "1b", "1/3", "2/3", 0.4877], ["Cd", "1b", "1/3", "2/3", 0.6926], ["Cd", "1b", "1/3", "2/3", 0.8973], ["Te", "1a", 0, 0, 0.1167], ["Te", "1a", 0, 0, 0.3096], ["Te", "1a", 0, 0, 0.5144], ["Te", "1a", 0, 0, 0.7192], ["Te", "1a", 0, 0, 0.9239], ["Te", "1b", "1/3", "2/3", 0.412], ["Te", "1b", "1/3", "2/3", 0.6168], ["Te", "1b", "1/3", "2/3", 0.8216], ["Se", "1b", "1/3", "2/3", 0.019], ["Se", "1b", "1/3", "2/3", 0.2118]], "relaxed_in": "r²SCAN+rVV10", "starting_structure": "a calculated one from the Alexandria database"}, "values": {"net_doping_per_cm3": [1e+18, 1e+19, 1e+20, 1e+21], "seebeck_coefficient_microvolt_per_K": {"300 K": [-224, -77, -18, null], "600 K": [-313, -136, -38, null], "900 K": [-303, -178, -58, null]}, "seebeck_coefficient_with_scattering_by_density_of_states_microvolt_per_K": {"300 K": [-166, -38, 2, null], "600 K": [-256, -92, -2, null], "900 K": [-289, -134, -10, null]}, "seebeck_coefficient_by_axis_microvolt_per_K": {"a": {"300 K": [-235, -89, -16, null], "600 K": [-327, -149, -36, null], "900 K": [-310, -189, -57, null]}, "c": {"300 K": [-197, -18, null, null], "600 K": [-254, -57, null, null], "900 K": [-266, -89, null, null]}}, "conductivity_over_relaxation_time_1e18_per_ohm_m_s": {"300 K": [0.19, 1.4, 7.2, null], "600 K": [0.15, 1.3, 7.2, null], "900 K": [0.16, 1.1, 7.2, null]}, "conductivity_over_relaxation_time_by_axis_1e18_per_ohm_m_s": {"a": {"300 K": [0.21, 1.8, 11, null], "600 K": [0.18, 1.6, 11, null], "900 K": [0.21, 1.5, 10, null]}, "c": {"300 K": [0.16, 0.75, null, null], "600 K": [0.092, 0.53, null, null], "900 K": [0.069, 0.38, null, null]}}, "undoped_seebeck_coefficient_microvolt_per_K": {"300 K": -485, "600 K": -300, "900 K": -210}, "undoped_seebeck_coefficient_with_scattering_by_density_of_states_microvolt_per_K": {"300 K": -847, "600 K": -460, "900 K": -330}, "undoped_seebeck_coefficient_by_axis_microvolt_per_K": {"a": {"300 K": -336, "600 K": -257, "900 K": -195}, "c": {"300 K": -1027, "600 K": -512, "900 K": -309}}, "undoped_conductivity_over_relaxation_time_1e18_per_ohm_m_s": {"300 K": 1.4e-05, "600 K": 0.0078, "900 K": 0.083}, "undoped_conductivity_over_relaxation_time_by_axis_1e18_per_ohm_m_s": {"a": {"300 K": 1.7e-05, "600 K": 0.0098, "900 K": 0.11}, "c": {"300 K": 9.3e-06, "600 K": 0.0039, "900 K": 0.031}}, "undoped_carriers_of_each_sign_per_cm3": {"300 K": 53000000000000.0, "600 K": 4e+16, "900 K": 5.2e+17}, "fermi_level_above_the_conduction_band_bottom_eV": {"300 K": [0.0, 0.11, 0.49, null], "600 K": [-0.06, 0.09, 0.48, null], "900 K": [-0.14, 0.05, 0.47, null]}, "conductivity_mass_in_electron_masses": {"300 K": [0.15, 0.2, 0.39, null], "600 K": [0.19, 0.22, 0.39, null], "900 K": [0.22, 0.25, 0.39, null]}, "seebeck_mass_in_electron_masses": {"300 K": [0.12, 0.12, 0.13, null], "600 K": [0.12, 0.12, 0.14, null], "900 K": [0.12, 0.12, 0.14, null]}, "highest_power_factor_over_relaxation_time_1e10_W_per_m_K2_s": {"300 K": 1.1, "600 K": 2.4, "900 K": 3.6}, "doping_at_that_power_factor_per_cm3": {"300 K": 3e+18, "600 K": 7e+18, "900 K": 1e+19}, "seebeck_coefficient_at_that_power_factor_microvolt_per_K": {"300 K": -149, "600 K": -162, "900 K": -164}, "gap_of_these_bands_eV": 0.56}, "ground_state": {"method": "r²SCAN+rVV10", "program": "dft", "energy_above_hull_meV_per_atom": 14, "magnetic_order": "none"}, "notes_on_the_results": {"notes": ["The undoped crystal's own electrons and holes change the coefficient by 10 μV/K or more up to 10¹⁸ per cm³ at 900 K, and the second set's often at heavier doping and lower temperature too. Those values hang on the gap, and on giving electrons and holes the same relaxation time. r²SCAN usually makes a gap too narrow. HSE06 gives these bands a gap of 0.89 eV.", "The bands have a gap of 0.56 eV, against a gap of 0.82 eV without spin–orbit coupling.", "The sums count the calculated bands' states within 1.2 eV of the band edges, with BoltzTraP2's limit on the Fermi function's argument (fd._FD_XMAX) set to 60. For the second set, our script finds the mean squared velocity at each energy in bins of 0.005 meV, on up to eight randomly shifted k-meshes.", "BoltzTraP2 interpolated the bands from 104 k-points that symmetry leaves distinct, and misses further points near the edges by about 1 meV. The crystal's lattice planes lie up to 37.2 Å apart, so each k-point near a band edge was put on a line of 16 across the zone, at right angles to those planes. As a check, the sums were repeated with lines of half as many, and with a Fourier series that is smoother from one line to the next, each time with other random shifts. That changes the given tables of Seebeck coefficients and conductivities by 5% or less, with a coefficient's size taken as at least 86 μV/K and at most 500. Any that it changes by over 5%, or doesn't give, is null, as is an axis's coefficient wherever its conductivity is. So is any mass or power factor that rests on one, or itself changes by over 10%, or whose best doping isn't settled.", "The undoped values hang on the gap, and the coefficient above all on the assumption that electrons and holes have the same relaxation time. At 300 and 600 K they hold only for a perfect crystal, since a real one's defects can outnumber so few carriers.", "A Seebeck coefficient is also null where the Fermi level would lie over 0.5 eV beyond the gap, which wasn't calculated.", "The values without an axis are for grains of all orientations side by side. It can conduct under 5% as well along c as it does at best, so the coefficient there is of little use, and a few carriers of the other sign can set it.", "The remaining notes are on the crystal's structure and ground state.", "The ground state's band edges weren't searched for again with spin–orbit coupling, so its gap with that may be too wide."]}, "run_times": {"this_property": ["r²SCAN single point, 2 runs (20 atoms): 27 s (25 k-points) and 45 s (64 k-points) on 4 vCPUs (AMD EPYC).", "r²SCAN single point with band energies (20 atoms, 49 k-points, bands at 37 k-points): 37 s on 16 vCPUs (AMD EPYC).", "r²SCAN single point with band energies (20 atoms, 49 k-points, bands at 6 k-points): 51 s on 4 vCPUs (AMD EPYC).", "r²SCAN+SOC single point with band energies, 4 runs (20 atoms, 49 k-points): from 52 s (bands at 4 k-points) to 2.2 min (bands at 27 k-points) on 16 vCPUs (Intel Xeon), summing to 6.0 min.", "r²SCAN+SOC single point with band energies (20 atoms, 49 k-points, bands at 88 k-points): 4.3 min on 16 vCPUs (Intel Xeon).", "BoltzTraP2, band interpolation and Boltzmann transport, 3 runs (20 atoms, 40 bands): from 38 s (56 irreducible k-points) to 2.6 min (104 irreducible k-points) on 4 vCPUs (Intel Xeon), summing to 5.5 min.", "Together these used 3.4 vCPU-hours."]}}